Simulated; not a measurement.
{"formula": "CaMgGe2O6", "space_group": "C2/c", "property": "point defect", "of": {"defect": "Sb on Ge's site"}, "method": {"name": "HSE06 supercell at one k-point, with the atoms held where r²SCAN left them after a search in PBEsol, and corrected for its size", "program": "VASP 6.6.1, with our DFT code for the band gap and the permittivities, and pydefect 0.10.1 for the correction", "known_error": "Twenty donors' levels were 0.13 eV from measured ones on average, but the eight deeper than 0.1 eV were 0.3 off and the worst 1.2."}, "notes": ["Charges from +1 to −1 were calculated, in a supercell of 80 atoms whose images lie 10.1 Å apart. There, at one mean-value k-point, away from Γ, VASP relaxed nine defect structures with PBEsol, and then, with r²SCAN, the best at each charge that the defect held. A relaxation stops, often at its first step in the second functional, once it is predicted to gain under 4 meV more in the first or 8 meV in the second, and that gain is counted. One that runs out of steps may have up to 50 meV left. The size correction (after Kumagai and Oba) uses a static permittivity of 8.4 to 9.5 by axis.", "Only the nearest neighbours are listed, so longer bonds may be left out.", "The remaining notes are on the crystal's structure and ground state.", "The gap in r²SCAN is typically 20 to 30% too narrow, by our tests."], "caution": "Some of these results are doubtful; see the notes after them.", "values": {"host_band_gap_eV": 5.17, "stable_charges": [1, 0, -1], "transition_levels": [{"charges": "+1/0", "above_valence_band_eV": 3.58, "below_conduction_band_eV": 1.59}, {"charges": "0/-1", "above_valence_band_eV": 3.83, "below_conduction_band_eV": 1.34}]}, "structure": {"cell": {"a": 10.124, "b": 8.95, "c": 5.432, "beta": 105.28}, "sites": [["Ca", "4e", 0, 0.1949, 0.25], ["Mg", "4e", 0, 0.5886, 0.25], ["Ge", "8f", 0.2156, 0.0991, 0.7727], ["O", "8f", 0.1081, 0.4089, 0.1333], ["O", "8f", 0.1355, 0.2633, 0.6591], ["O", "8f", 0.1411, 0.0286, 0.0144]], "relaxed_in": "r²SCAN", "starting_structure": "a calculated one from the Materials Cloud three-dimensional crystals database, as copied in the data set Massive Atomic Diversity"}, "ground_state": {"method": "r²SCAN", "program": "our DFT code", "energy_above_hull_meV_per_atom": 0, "magnetic_order": "none"}, "notes_on_the_results": {"notes": ["VASP then ran HSE06 on three of the defect's structures and on the perfect cell, with the atoms held. Those are the states that were stable in r²SCAN or might become so, and the hybrid hasn't tested any other charge. The valence-band top is the perfect cell's highest level, moved by r²SCAN's step from its k-point to the true top, and the gap of 5.2 eV is HSE06's by our DFT code.", "As the Fermi level rises through the gap, the defect's charge goes from +1 to 0, then −1. (+1/0) lies 3.58 eV above the valence-band top and 1.59 eV below the conduction-band bottom. (0/−1) lies 3.83 eV above the valence-band top and 1.34 eV below the conduction-band bottom.", "Counting from the valence-band top, the study from r²SCAN's energies, in the same gap, has (+1/0) at 3.48 eV; (0/−1) at 3.82 eV.", "At a charge of +1, it has 4 O at 1.85 to 1.92 Å, where Ge had 4 O at 1.71 to 1.81 Å. At a charge of 0, with one unpaired electron and 87% of the atoms' spin on three O and one Sb, it has 4 O at 1.92 to 2.03 Å, where Ge had 4 O at 1.71 to 1.81 Å, and lies 0.3 Å off the site. At a charge of −1, it has 4 O at 1.95 to 2.17 Å, where Ge had 4 O at 1.71 to 1.81 Å, and lies 0.5 Å off the site.", "HSE06 often makes so wide a gap too narrow, by a few tenths of an eV or, in the widest, by over 2 eV, so levels may lie further from one edge or both than is given, and one just inside the true gap may be missed."]}, "run_times": {"this_property": ["Our DFT code, r²SCAN single point (20 atoms, 48 k-points): 13 s on 4 vCPUs (AMD EPYC).", "Our DFT code, HSE06 single point with band energies (20 atoms, 30 k-points, bands at 1 k-point): 58 s on 16 vCPUs (AMD EPYC).", "Our DFT code, r²SCAN single point with band energies (20 atoms, 90 k-points, bands at 4 k-points): 18 s on 4 vCPUs (AMD EPYC).", "Our DFT code, r²SCAN DFPT Γ-point phonons, permittivity and Born charges with their ground state (20 atoms, 48 k-points, further k-points of its own for the field's response): 53 s on 16 vCPUs (Intel Xeon).", "pydefect, finite-size charge corrections, 10 runs: 2 to 3 s each on 4 vCPUs (AMD EPYC), summing to 21 s.", "Its runs, timed or not, include those on the perfect crystal, and the semilocal search for the defect's structures."]}}